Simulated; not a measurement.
{"formula": "RbK2PbCl5", "space_group": "Immm", "property": "spin–orbit splittings at the band edges", "method": {"name": "r²SCAN with spin–orbit coupling", "program": "dft", "known_error": "In our tests on 11 semiconductors with no atom heavier than tellurium, r²SCAN's split-off energies were typically 5% under the measured ones (in Carrier and Wei, arXiv:cond-mat/0403409), while its gaps are usually too narrow, and its spin splittings have had only one test against measurement (Sakano et al., arXiv:1205.3005)."}, "notes": ["The bands, and so the gap, were made self-consistent with spin–orbit coupling, with no atom moved.", "The crystal has an inversion, which with time reversal keeps every level twofold, so no band's spins are split.", "Coordinates of k are in the reciprocal axes of the conventional cell.", "The remaining notes are on the crystal's structure and ground state.", "Without spin–orbit coupling, the gap in r²SCAN+rVV10 of a halide of Tl or Pb is typically about 10% too narrow.", "With spin–orbit coupling a gap in r²SCAN+rVV10 is usually too narrow, so it needn't be nearer the real one than the gap without."], "values": {"r²SCAN_gap_without_the_coupling_eV": 3.57, "r²SCAN_gap_with_the_coupling_eV": 2.84, "valence_top_at": "near k = (0.5, 0.5, 0.33)", "conduction_bottom_at": "zone-boundary point k = (0.5, 0, 0.5)", "valence_spin_splitting_meV": 0, "valence_spin_splitting_coefficient_α_eV_Å": 0, "conduction_spin_splitting_meV": 0, "conduction_spin_splitting_coefficient_α_eV_Å": 0}, "structure": {"cell": {"a": 5.433, "b": 7.537, "c": 15.251}, "sites": [["Rb", "2a", 0, 0, 0], ["K", "4j", 0.5, 0, 0.2958], ["Pb", "2c", 0.5, 0.5, 0], ["Cl", "2d", 0.5, 0, 0.5], ["Cl", "8l", 0, 0.2544, 0.3621]], "relaxed_in": "r²SCAN+rVV10", "starting_structure": "a calculated one from the Alexandria database"}, "ground_state": {"method": "r²SCAN+rVV10", "program": "dft", "energy_above_hull_meV_per_atom": 99, "magnetic_order": "none"}, "notes_on_the_results": {"notes": ["Without the coupling, the conduction edge at the zone-boundary point k = (0.5, 0, 0.5) has three levels within 812 meV. With it, the second pair of levels there lies 1.49 eV higher than the first, and the third 1.81 eV higher. The closest fit to one threefold level has a split-off energy of 1.51 eV. That doesn't count as a value, since levels so far apart may be unrelated, and fit by chance.", "Without the coupling, the valence edge isn't a threefold level that lies clear of the other bands, so it gets no split-off energy."]}, "run_times": {"this_property": ["r²SCAN single point, 2 runs (9 atoms): 14 s (36 k-points) and 25 s (135 k-points) on 4 vCPUs (Intel Xeon).", "r²SCAN single point with band energies, 3 runs (9 atoms, 36 k-points): from 26 s (bands at 45 k-points) to 28 s (bands at 41 k-points) on 4 vCPUs (Intel Xeon), summing to 81 s.", "r²SCAN+SOC single point with band energies (9 atoms, 36 k-points, with a search for the band edges over many further k-points): 6 s on 16 vCPUs (AMD EPYC).", "Together these used 9.6 vCPU-minutes."]}}